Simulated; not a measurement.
{"formula": "LuBi", "space_group": "Fm-3m", "property": "Raman spectrum", "method": {"name": "harmonic modes at Γ, from force constants by displacements in r²SCAN+rVV10", "program": "The DFT code, with our own scripts for the modes and their symmetries", "known_error": "In our tests on 8 metals, half of 23 measured Raman lines were met within 2.1%, but three were 13 to 15% off."}, "notes": ["The k-points can move a metal's low modes far: in our tests a denser mesh raised one by half in one metal, and made a large imaginary one real in another.", "The vibrations are calculated without spin–orbit coupling, which can shift them with such heavy atoms."], "values": {"lines_allowed_by_symmetry": 0, "strongest_line_cm-1": null, "strongest_line_percent_of_area": null, "strongest_line_efficiency_1e-9_per_cm_per_sr": 0, "total_efficiency_1e-9_per_cm_per_sr": 0, "lines": [], "optical_modes_by_where_symmetry_allows_them": {"infrared": "T1u"}}, "structure": {"cell": {"a": 6.168}, "sites": [["Lu", "4a", 0, 0, 0], ["Bi", "4b", 0.5, 0.5, 0.5]], "relaxed_in": "r²SCAN+rVV10", "starting_structure": "a calculated one from the Materials Project"}, "ground_state": {"method": "r²SCAN+rVV10", "program": "dft", "energy_above_hull_meV_per_atom": 0, "magnetic_order": "none"}, "notes_on_the_results": {"notes": ["There is no first-order Raman line. Weaker scattering by pairs of phonons isn't calculated.", "A separate calculation of its harmonic spectrum, by frozen waves, found no imaginary mode at its own wavevectors.", "The remaining notes are on the crystal's structure and ground state.", "Spin–orbit coupling takes the ground state's density of states at the Fermi level from 0.11 to 0.14 per eV per atom."]}, "run_times": {"this_property": ["r²SCAN+rVV10 finite-difference Γ-point phonons with their ground state (2 atoms, 15×15×15 k-mesh): 21 s on 16 vCPUs (Intel Xeon)."]}}